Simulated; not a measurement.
{"formula": "BeO", "space_group": "F-43m", "property": "quasiparticle band gap", "method": {"name": "G₀W₀ from r²SCAN with the DFT code's correction for the incomplete basis, without phonons or spin–orbit coupling", "program": "The DFT code, with the basis correction from", "known_error": "Our tests against measurement on such crystals had an extrapolated basis in place of the DFT code's correction. In our tests on 11 crystals to which it gave over 7 eV, G₀W₀ from r²SCAN missed the measured band gap by 0.45 eV on average and by up to 0.9, and was too wide in all five oxides and too narrow in three of four fluorides."}, "notes": ["Excitons absorb light below this gap: by some tens of meV in a covalent semiconductor, by up to several tenths of an eV in an oxide, and by 1 to 4 eV where molecular ions or separate groups, such as NO₂⁻ or VO₄³⁻, hold them."], "caution": "The crystal's structure or ground state is in some doubt; see the notes after the results.", "values": {"band_gap_eV": 10.39, "gap_type": "indirect", "valence_top_at": "Γ", "conduction_bottom_at": "X", "least_direct_gap_eV": 11.2, "least_direct_gap_at": "Γ", "numerical_error_eV": 0.34, "quasiparticle_weight_at_valence_top": 0.83, "quasiparticle_weight_at_conduction_bottom": 0.88, "gap_between_the_same_states_in_r²SCAN_eV": 7.79, "gap_between_the_same_states_with_bare_exchange_eV": 17.6}, "measured": ["Measured on BeO (P63mc): band gap 10.4 eV.", "Measured on BeO (P63mc): band gap 10.6 eV.", "Measured on BeO (P63mc): band gap 10.59 eV (ground-state structure, not zinc-blende; at Γ).", "Measured on BeO (P63mc): band gap 10.5 eV."], "structure": {"cell": {"a": 3.796}, "sites": [["Be", "4a", 0, 0, 0], ["O", "4c", 0.25, 0.25, 0.25]], "relaxed_in": "r²SCAN", "starting_structure": "a calculated one from the Alexandria database"}, "ground_state": {"method": "r²SCAN", "program": "dft", "energy_above_hull_meV_per_atom": 7, "band_gap_eV": 7.79, "magnetic_order": "none"}, "notes_on_the_results": {"notes": ["On 512 k-points, with the screening and the empty bands cut off at 100 eV, G₀W₀'s gap is an unconverged 9.56 eV between the final edge states. Extrapolating the mesh, from 216 and 512 points, changes that by −0.01 eV. The DFT code's own correction for the incomplete basis, taken from two further runs on that finer mesh, one without it and one with it and with the program's own choice of bands and screening cutoff, changes it by +0.84 eV. The numerical error is about ±0.34 eV, mostly from the basis. The basis's share of that error isn't measured for this crystal, but is taken as 40% of the correction, and at least 0.05 eV.", "Leaving out phonons usually makes so wide a gap wider than the real one, but G₀W₀ itself can fall short here, and the two errors then partly cancel: against measured gaps with the phonons' narrowing removed, G₀W₀ from r²SCAN (with an extrapolated basis) was 0.3 eV too narrow in MgO and 0.9 in LiF.", "As is usual, this G₀W₀ takes only the self-energy's diagonal, and linearises the quasiparticle equation. The weights Z are from the runs without the basis correction.", "The DFT code gives the quasiparticle levels and their correction for the basis, and our own scripts extrapolate them in k-points and interpolate them onto a denser mesh of k-points.", "The remaining notes are on the crystal's structure and ground state.", "The crystal lies 7 meV per atom above another structure of this formula, a measured one (COD 9008861) in space group P6_3mc."]}, "run_times": {"this_property": ["G₀W₀@r²SCAN quasiparticle energies with their ground state, 2 runs (2 atoms, 35 bands, 100 eV screening cutoff): 7 s (6×6×6 k-mesh) and 9 s (8×8×8 k-mesh) on 4 vCPUs (Intel Xeon).", "r²SCAN single point with band energies (2 atoms, 9×9×9 k-mesh, bands at 38 k-points): 4 s on 4 vCPUs (Intel Xeon).", "G₀W₀@r²SCAN quasiparticle energies without the basis correction, with their ground state (2 atoms, 8×8×8 k-mesh, 35 bands, 100 eV screening cutoff): 10 s on 4 vCPUs (Intel Xeon).", "G₀W₀@r²SCAN quasiparticle energies with the basis correction, with their ground state (2 atoms, 8×8×8 k-mesh, 37 bands, 100 eV screening cutoff): 10 s on 4 vCPUs (Intel Xeon).", "Together these used 2.7 vCPU-minutes."]}}